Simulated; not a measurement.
{"formula": "HfOS", "space_group": "P2_13", "property": "point defect", "of": {"defect": "F on S's site"}, "method": {"name": "r²SCAN supercell at one k-point, searched from several starting structures in PBEsol, corrected for its size, and set against HSE06's band edges", "program": "VASP 6.6.1, with our DFT code for the band edges and the permittivity, and pydefect 0.10.1 for the correction", "known_error": "Twenty donors' levels were 0.15 eV from measured ones on average, but the seven deeper than 0.1 eV were 0.4 off and the worst 1.4; formation energies were 0.5 eV off for Schottky and Frenkel pairs, nearly all in halides, and a like calculation of neutral oxygen vacancies was 0.8 eV off."}, "notes": ["Charges from +1 to −1 were calculated, in a supercell of 48 atoms whose images lie 9.8 Å apart. There, at one mean-value k-point, away from Γ, VASP relaxed eight defect structures with PBEsol, and then, with r²SCAN, the best at each charge that the defect held. A relaxation stops, often at its first step in the second functional, once it is predicted to gain under 4 meV more in the first or 8 meV in the second, and that gain is counted. One that runs out of steps may have up to 50 meV left. The size correction (after Kumagai and Oba) uses a static permittivity of 15.4.", "The remaining notes are on the crystal's structure and ground state.", "The gap in r²SCAN is typically 20 to 30% too narrow, by our tests.", "With spin–orbit coupling a gap in r²SCAN is usually too narrow, so it needn't be nearer the real one than the gap without."], "caution": "Some of these results are doubtful; see the notes after them.", "structure": {"cell": {"a": 5.681}, "sites": [["Hf", "4a", 0.32, 0.32, 0.32], ["O", "4a", 0.9048, 0.9048, 0.9048], ["S", "4a", 0.5812, 0.5812, 0.5812]], "relaxed_in": "r²SCAN", "starting_structure": "a calculated one from the Materials Project"}, "values": {"host_band_gap_eV": 4.01, "stable_charges": [1, 0], "transition_levels": [{"charges": "+1/0", "above_valence_band_eV": 3.96, "below_conduction_band_eV": 0.05, "kind": "shallow donor"}], "formation_energy_with_fermi_level_at_valence_band_top_eV": {"+1": -1.77, "0": 2.18}, "formation_energy_with_fermi_level_in_mid_gap_eV": 0.23, "growth_for_these_energies": {"favours_the_defect": "most", "chemical_potentials_from_elements_at_0_K_eV": {"F": -4.75, "S": -2.04}, "in_equilibrium_with": ["solid HfO₂ from the Materials Project", "solid HfF₄ from the Materials Project", "solid Hf₅S₈ (structure by analogy)"]}}, "ground_state": {"method": "r²SCAN", "program": "our DFT code", "energy_above_hull_meV_per_atom": 0, "magnetic_order": "none"}, "notes_on_the_results": {"notes": ["Aligned by the mean electrostatic potential, HSE06's valence-band top lies 0.40 eV below r²SCAN's, and its conduction-band bottom 0.33 eV above r²SCAN's, whose gap is 3.28 eV with the supercell's settings. These values leave out spin–orbit coupling, which narrows the ground state's gap by 0.11 eV. Unless it is said below, a deep level stays put while those edges move, so its depth changes by that edge's shift.", "The level (+1/0) is shallow: no deeper state of its electron was found by a search that began in PBEsol, and a hydrogen-like model with a calculated band mass of 0.96 free-electron masses binds it by roughly 0.055 eV.", "At a charge of +1, it has 4 Hf at 2.13 to 2.83 Å and 6 O at 2.59 to 3.19 Å, where S had 4 Hf at 2.57 to 2.71 Å and 6 O at 2.94 to 3.09 Å, and lies 0.4 Å off the site.", "At a charge of −1 the extra electrons spread widely from each of the search's usual starting structures that settled in PBEsol, whose conduction band lies too low. So four distorted starting structures were relaxed again at a k-point where that band lies 0.42 eV higher. None gave a settled structure with those electrons localised in the gap. A DX centre isn't ruled out.", "F₂ and O₂ are taken as no richer than at 1000 K and 1 bar, and all else is at 0 K. With the Fermi level less than 1.77 eV above the valence-band top its energy is below zero, so it would form until it had pushed the Fermi level back.", "Only the nearest neighbours are listed, so longer bonds may be left out. HSE06 often makes so wide a gap too narrow, by a few tenths of an eV or, in the widest, by over 2 eV, so levels may lie further from one edge or both than is given, and one just inside the true gap may be missed. The edges' error also passes into the formation energies of charged states, and of those with a shallow or localised carrier.", "The remaining notes are on the crystal's structure and ground state.", "Learned potentials relaxed some other structures of this formula and put them higher, and DFT didn't calculate them, so one may still be lower."]}, "run_times": {"this_property": ["Our DFT code, r²SCAN single point (12 atoms, 54 k-points): 14 s on 4 vCPUs (Intel Xeon).", "Our DFT code, HSE06 single point with band energies (12 atoms, 32 k-points, bands at 2 k-points): 25 s on 16 vCPUs (AMD EPYC).", "Our DFT code, r²SCAN single point with band energies (12 atoms, 5×5×5 k-mesh, bands at 4 k-points): 9 s on 4 vCPUs (AMD EPYC).", "Our DFT code, r²SCAN DFPT Γ-point phonons, permittivity and Born charges with their ground state (12 atoms, 54 k-points, further k-points of its own for the field's response): 19 s on 16 vCPUs (AMD EPYC).", "pydefect, finite-size charge corrections, 9 runs: 2 to 4 s each on 4 vCPUs, summing to 25 s.", "Its runs, timed or not, include those on the perfect crystal, and any on an element, but not those behind its hull of competing phases."]}}